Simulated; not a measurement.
{"formula": "Bi4Cu4S9", "space_group": "Pnma", "property": "point defect", "of": {"defect": "F on S's site", "site": ["S", "4c", 0.0303, 0.25, 0.8842]}, "method": {"name": "HSE06 supercell at one k-point, with the atoms held where r²SCAN left them after a search in PBEsol, and corrected for its size", "program": "VASP 6.6.1, with our DFT code for the band gap and the permittivities, and pydefect 0.10.1 for the correction"}, "notes": ["Only the nearest neighbours are listed, so longer bonds may be left out.", "The remaining notes are on the crystal's structure and ground state.", "The ground state's band edges weren't searched for again with spin–orbit coupling, so its gap with that may be too wide. The ground state's two gaps alone don't show whether spin–orbit coupling has inverted the bands.", "r²SCAN puts Cu's and Ag's filled d levels too high, so such a compound's gap is typically 0.6 to 1.1 eV too narrow, and can close.", "With spin–orbit coupling a gap in r²SCAN is usually too narrow, unless the bands are inverted, so it needn't be nearer the real one than the gap without."], "caution": "The crystal's structure or ground state is in some doubt; see the notes after the results.", "structure": {"cell": {"a": 31.896, "b": 3.924, "c": 11.616}, "sites": [["Bi", "4c", 0.0275, 0.25, 0.1302], ["Bi", "4c", 0.2205, 0.25, 0.8524], ["Bi", "4c", 0.3918, 0.25, 0.2644], ["Bi", "4c", 0.4097, 0.25, 0.896], ["Cu", "4c", 0.0153, 0.25, 0.5816], ["Cu", "4c", 0.1362, 0.25, 0.1122], ["Cu", "4c", 0.1947, 0.25, 0.5657], ["Cu", "4c", 0.3053, 0.25, 0.6575], ["S", "4c", 0.0203, 0.25, 0.3691], ["S", "4c", 0.0303, 0.25, 0.8842], ["S", "4c", 0.0857, 0.25, 0.6089], ["S", "4c", 0.1435, 0.25, 0.9195], ["S", "4c", 0.154, 0.25, 0.4027], ["S", "4c", 0.1899, 0.25, 0.2473], ["S", "4c", 0.2628, 0.25, 0.5068], ["S", "4c", 0.3165, 0.25, 0.1733], ["S", "4c", 0.4023, 0.25, 0.6683]], "relaxed_in": "r²SCAN", "starting_structure": "a measured one from the Crystallography Open Database"}, "values": {"host_band_gap_eV": 1.55, "stable_charges": [1, -1], "transition_levels": [{"charges": "+1/-1", "above_valence_band_eV": 1.01, "below_conduction_band_eV": 0.53}]}, "ground_state": {"method": "r²SCAN", "program": "our DFT code", "energy_above_hull_meV_per_atom": 17, "magnetic_order": "none"}, "notes_on_the_results": {"notes": ["Charges from +1 to −1 were calculated, in a supercell of 204 atoms whose images lie 11.6 Å apart. There, at one mean-value k-point, away from Γ, VASP relaxed 14 defect structures with PBEsol, and then, with r²SCAN, the best at each charge that the defect held. A relaxation stops, often at its first step in the second functional, once it is predicted to gain under 4 meV more in the first or 8 meV in the second, and that gain is counted. One that runs out of steps may have up to 50 meV left. The size correction (after Kumagai and Oba) uses a static permittivity of 22 to 103 by axis. Of three sites it is on the one that is lowest at a charge of +1, by 0.32 and 1.18 eV in PBEsol. Its other charges were started only there, and on another site its levels may differ. Of the nine sites that S has, only three were calculated.", "VASP then ran HSE06 on four of the defect's structures and on the perfect cell, with the atoms held. Those are the states that were stable in r²SCAN or might become so, and the hybrid hasn't tested any other charge. The valence-band top is the perfect cell's highest level, moved by r²SCAN's step from its k-point to the true top, and the gap of 1.5 eV is HSE06's by our DFT code. These values leave out spin–orbit coupling, which narrows the ground state's gap by 0.48 eV.", "As the Fermi level rises through the gap, the defect's charge goes from +1 to −1. (+1/−1) lies 1.01 eV above the valence-band top and 0.53 eV below the conduction-band bottom. It takes more than one electron at once (negative U), and there the charge 0 lies 0.27 eV higher.", "Counting from the valence-band top, the study from r²SCAN's energies, in the same gap, has (+1/−1) at 1.10 eV.", "At a charge of +1, it has 3 Bi at 2.44 to 2.76 Å, where S had 3 Bi at 2.70 to 2.86 Å, and lies 0.6 Å off the site. At a charge of −1, it has 3 Bi at 2.26 to 2.93 Å, where S had 3 Bi at 2.70 to 2.86 Å (of which 1 Bi is now 3.85 Å away), and lies 1.4 Å off the site.", "The remaining notes are on the crystal's structure and ground state.", "Learned potentials relaxed some other structures of this formula and put them higher, and DFT didn't calculate them, so one may still be lower."], "on_the_method": {"known_error": "Twenty donors' levels were 0.13 eV from measured ones on average, but the eight deeper than 0.1 eV were 0.3 off and the worst 1.2."}}, "run_times": {"this_property": ["Our DFT code, r²SCAN single point (68 atoms, 10 k-points): 23 s on 16 vCPUs (AMD EPYC).", "Our DFT code, HSE06 single point with band energies (68 atoms, 6 k-points, bands at 3 k-points): 16 min on 32 vCPUs (Intel Xeon).", "Our DFT code, r²SCAN single point with band energies (68 atoms, 16 k-points, bands at 4 k-points): 26 s on 16 vCPUs (AMD EPYC).", "Our DFT code, r²SCAN DFPT Γ-point phonons, permittivity and Born charges with their ground state (68 atoms, 20 k-points, 88-point k-mesh for the density and further k-points of its own for the field's response): 23 min on 32 vCPUs (AMD EPYC).", "pydefect, finite-size charge corrections, 36 runs: 3 to 36 s each on 4 vCPUs, summing to 5.9 min.", "Its runs, timed or not, include those on the perfect crystal, and the semilocal search for the defect's structures."]}}